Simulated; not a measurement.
{"formula": "TbB3O6", "space_group": "Pbcn", "property": "relaxed structure and formation energy", "method": {"name": "r²SCAN", "program": "our DFT code", "known_error": "On compounds of trivalent lanthanides with 4f in the core in our tests, it missed measured volumes by 1.5% and five formation enthalpies by 0.1 eV per atom on average. Its competing phases and elements may have used any of our builds. Put on one zero, their energies agreed within 0.13 meV per atom in nine of ten, but about one magnetic run in fifty ended in another state."}, "notes": ["A learned potential took the relaxation's first steps, and DFT finished it. No distortion of lower symmetry was looked for, except any that an order of spins or orbitals brings, so the crystal may be unstable against one.", "The hull is built from a list of measured and predicted phases of these elements, in the same method. Most of those were relaxed by a learned potential and then loosely by DFT, which in a few left the potential's cell as it was.", "A label such as B1 counts that element's sites, in the structure's order.", "A real form can lie above another if it is made at high pressure or temperature. DFT can also misrank two forms, as r²SCAN puts rutile above anatase, and hcp Co above bcc.", "Tb is calculated as trivalent, with its 4f electrons held in the core, so their moment and levels are left out. Its PAW file is pslibrary's, regenerated with an added f projector that was set by agreement with VASP.", "Holding 4f in the core leaves false steps in formation energy from one lanthanide to the next. In our tests against measurement, and relative to La₂O₃, the sesquioxides in plain r²SCAN are bound too weakly by 0.4 eV for each Pr, 0.25 for Nd and 0.1 for Sm, and too strongly by up to 0.1 for Tb to Er and 0.2 for Tm. Gd's and Lu's, with 4f in the valence, are 0.15 and 0.2 too weak on that scale. The steps are smaller in alloys. The energy above the hull mostly cancels these steps. A frozen 4f shell overstates the lanthanides' contraction. In our r²SCAN tests against measured cells, insulators' volumes were typically 2% too large with Pr or Nd and 1 to 2% too small with Dy to Tm, against 0.5% too large with Y, La or Lu. Tb's filled 4f level can really lie above the anions' bands, and narrow the gap greatly. Tb₂O₃'s measured optical gap is 3.8 eV (quoted by Gillen et al., arXiv:1208.0503), while in our test HSE06 gave 5.1 with Tb's 4f shell frozen.", "The gap in r²SCAN is usually too narrow, unless a real 4f level lies inside it."], "structure": {"cell": {"a": 8.268, "b": 6.089, "c": 7.761}, "sites": [["Tb", "4c", 0, 0.0091, 0.25], ["B", "4c", 0, 0.5118, 0.25], ["B", "8d", 0.1841, 0.3829, 0.5061], ["O", "8d", 0.0811, 0.3586, 0.3663], ["O", "8d", 0.1162, 0.3398, 0.6679], ["O", "8d", 0.1607, 0.0605, 0.9933]], "relaxed_in": "r²SCAN", "before_relaxation": {"source": "a calculated one from the Materials Project", "space_group": "Pbcn", "cell": {"a": 8.341, "b": 6.163, "c": 7.814}, "sites": [["Tb", "4c", 0, 0.0086, 0.25], ["B", "4c", 0, 0.5113, 0.25], ["B", "8d", 0.1845, 0.3834, 0.5064], ["O", "8d", 0.0797, 0.3584, 0.3658], ["O", "8d", 0.117, 0.3403, 0.6674], ["O", "8d", 0.1626, 0.0585, 0.9925]]}}, "values": {"formation_energy_eV_per_atom": -2.977, "energy_above_hull_meV_per_atom": 26, "band_gap_eV": 5.97, "gap_is_direct": false, "least_direct_gap_eV": 6.03, "density_g_per_cm3": 4.88, "volume_Å3_per_atom": 9.77, "magnetic_order_without_4f_moments": "none", "dimensions_of_bonding": 3, "is_polar": false, "nearest_neighbours_Å": {"B–O": 1.33, "Tb–O": 2.35}, "neighbours": {"Tb": "8 O (2 at 2.35, 4 at 2.41 and 2 at 2.42 Å)", "B1": "4 O (2 at 1.46 and 2 at 1.47 Å)", "B2": "3 O (1 at 1.33, 1 at 1.39 and 1 at 1.40 Å)", "O1": "2 B at 1.39 and 1.46 Å (134° apart) and 1 Tb at 2.41 Å", "O2": "2 B at 1.40 and 1.47 Å (123° apart) and 1 Tb at 2.42 Å", "O3": "1 B at 1.33 Å and 2 Tb at 2.35 and 2.41 Å"}, "shortest_distances_of_other_pairs_Å": {"Tb–Tb": 3.88}, "lowest_mixture_of_other_formulas": [{"formula": "Tb2B4O9", "space_group": "P-1", "share_of_atoms": 0.75, "formation_energy_eV_per_atom": -3.119, "structure_is_by_analogy": true}, {"formula": "B2O3", "space_group": "P3_121", "share_of_atoms": 0.25, "formation_energy_eV_per_atom": -2.544, "structure_is_from": "the Materials Project"}], "energy_above_that_mixture_meV_per_atom": -2}, "measured": ["Measured on TbB3O6 (C2/c): volume 9.72 Å³/atom (293 K, diffraction)."], "notes_on_the_results": {"notes": ["Through its 8 O, Tb shares edges with 2 Tb and 2 B, and corners with 8 B. Through its 4 O, B1 shares edges with 2 Tb, and corners with 4 B (B–O–B 123 to 134°). Through its 3 O, B2 shares corners with 4 Tb and 2 B (B–O–B 123 to 134°).", "The formation energy is relative to hcp Tb (taken without spin, though weak 5d moments would lower that metal by about 20 meV per atom in r²SCAN with 4f frozen), α-rhombohedral B and O₂ molecules.", "The crystal lies 26 meV per atom above another structure of this formula, one from the Materials Project in space group Pnma. That structure has a formation energy of −3.003 eV per atom and 9.0 Å³ per atom, and is listed with 160 atoms in its primitive cell. On its own mesh of k-points, that structure's gap is 6.1 eV in r²SCAN.", "The relaxed crystal is itself among the listed phases, one from the Materials Project, and the Materials Project or the COD lists a sample in its space group.", "No moments survive from a start with parallel spins.", "The band gap is indirect, from a point near k = (0.33, 0, 0) to Γ. At their nearest, the two edges' k-points lie 0.25 Å⁻¹ apart. The least direct gap lies at a point near k = (0.11, 0, 0). Here k is in the reciprocal axes of the conventional cell."]}, "run_times": {"relaxation_and_ground_state": ["The learned potential PET-OMat, first guess at the structure, which DFT may not use (40 atoms): 13 s on 4 vCPUs (Intel Xeon).", "Our DFT code, r²SCAN single point (40 atoms, 24 k-points, spin-polarised): 29 s on 4 vCPUs (AMD EPYC).", "Our DFT code, r²SCAN single point (40 atoms, 96 k-points): 13 s on 16 vCPUs (AMD EPYC).", "Our DFT code, r²SCAN relaxation (40 atoms, 24 k-points, 7 steps): 13 s on 16 vCPUs (AMD EPYC).", "Our DFT code, r²SCAN single point with band energies, 2 runs (40 atoms, 24 k-points): 8 s (bands at 12 k-points) and 15 s (bands at 52 k-points) on 16 vCPUs (AMD EPYC).", "Our DFT code, r²SCAN single point with band energies (40 atoms, 24 k-points, bands at 8 k-points): 19 s on 4 vCPUs (AMD EPYC).", "Together these used 17 vCPU-minutes."]}}